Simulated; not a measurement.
{"formula": "In3GaO6", "space_group": "Ia-3", "property": "effective masses", "method": {"name": "r²SCAN without spin–orbit coupling or phonons, as the bare bands' conductivity masses, averaged over each edge's carriers at 300 K", "program": "The DFT code and BoltzTraP2 26.3.1", "known_error": "We have no test on bands as narrow as its holes', whose masses depend strongly on the functional, and whose real carriers often hop as small polarons, while in our tests the electrons' masses of 12 semiconductors were 8% off HSE06's."}, "notes": ["The distance to the next band is the least at one k-point, among the states within 0.1 eV of the edge.", "Coordinates of k are in the reciprocal axes of the conventional cell.", "The remaining notes are on the crystal's structure and ground state.", "The gap of an oxide of Zn, Cd, In or tetravalent Sn in r²SCAN is often half the real one."], "caution": "The crystal's structure or ground state is in some doubt; see the notes after the results.", "values": {"electron_mass_mₑ": 0.22, "electron_density_of_states_mass_mₑ": 0.21, "effective_density_of_conduction_states_at_300_K_per_cm3": 2.4e+18, "conduction_bottom_at": "Γ", "distance_to_the_next_conduction_band_eV": 3.83, "hole_mass_mₑ": 4.7, "hole_density_of_states_mass_mₑ": 12, "effective_density_of_valence_states_at_300_K_per_cm3": 1.1e+21, "valence_top_at": "near k = (0.31, 0, 0)", "distance_to_the_next_valence_band_eV": 0.0}, "structure": {"cell": {"a": 9.935}, "sites": [["In", "24d", 0.2864, 0, 0.25], ["Ga", "8a", 0, 0, 0], ["O", "48e", 0.0868, 0.1331, 0.6291]], "relaxed_in": "r²SCAN", "starting_structure": "an ordered model of a disordered alloy, made by putting other elements into a structure from the Materials Project or the Crystallography Open Database and relaxing it with the learned potential PET-OMat"}, "ground_state": {"method": "r²SCAN", "program": "dft", "energy_above_hull_meV_per_atom": 39, "magnetic_order": "none"}, "notes_on_the_results": {"notes": ["The remaining notes are on the crystal's structure and ground state.", "Another structure of this formula, one from Alexandria in space group R-3, lies 19 meV per atom below the crystal."]}, "run_times": {"this_property": ["r²SCAN single point with band energies, 6 runs (40 atoms, 3×3×3 k-mesh): from 7 s (bands at 11 k-points) to 69 s (bands at 320 k-points) on 16 vCPUs (AMD EPYC), summing to 3.5 min.", "r²SCAN single point with band energies (40 atoms, 3×3×3 k-mesh, bands at 1 k-point): 8 s on 4 vCPUs (AMD EPYC).", "BoltzTraP2, band interpolation and Boltzmann transport (40 atoms, 13 bands, 325 irreducible k-points): 8 s on 4 vCPUs (Intel Xeon).", "Together these used 56 vCPU-minutes."]}}